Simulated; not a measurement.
{"formula": "BaY2O4", "space_group": "Pnma", "property": "vacancy", "of": {"defect": "O vacancy", "site": ["O", "4c", 0.384, 0.25, 0.5183], "charge": 0}, "method": {"name": "r²SCAN supercell, relaxed in a fixed cell", "program": "dft", "known_error": "In 25 pure metals the vacancy's energy was 0.3 eV from the measured one on average and up to 1.1 eV off, and O's in twelve oxides 0.8 eV and up to 1.9; no alloy or metallic compound was checked, and of magnetic compounds only two oxides, whose O vacancies were 0.3 and 0.9 eV too high."}, "notes": ["It is in a supercell of 84 atoms that repeats every 10.4 Å.", "In the compound the chemical potential of O is at most its element's, and wherever it is lower, the vacancy costs less by as much.", "Only the neutral defect was calculated, though in a crystal with a gap a charged one may cost less.", "An element's sites are numbered in the order in which the structure lists them.", "The remaining notes are on the crystal's structure and ground state.", "The gap in r²SCAN is typically 20 to 30% too narrow, by our tests."], "caution": "The crystal's structure or ground state is in some doubt; see the notes after the results.", "values": {"formation_energy_with_its_atom_put_in_its_element_eV": 7.01, "the_same_with_no_atom_moved_eV": 7.12, "element_as": "O₂ molecules", "change_of_net_moment_muB": 0.0}, "structure": {"cell": {"a": 10.412, "b": 3.455, "c": 12.126}, "sites": [["Ba", "4c", 0.2468, 0.25, 0.149], ["Y", "4c", 0.0736, 0.25, 0.3888], ["Y", "4c", 0.078, 0.25, 0.8911], ["O", "4c", 0.0709, 0.25, 0.5742], ["O", "4c", 0.2906, 0.25, 0.8406], ["O", "4c", 0.384, 0.25, 0.5183], ["O", "4c", 0.4814, 0.25, 0.283]], "relaxed_in": "r²SCAN", "starting_structure": "a calculated one from the Materials Project"}, "ground_state": {"method": "r²SCAN", "program": "dft", "energy_above_hull_meV_per_atom": 0, "magnetic_order": "none"}, "notes_on_the_results": {"notes": ["Of the sites that DFT relaxed, the cheapest is O3.", "Relaxing moves the nearest atoms: 3 Y by 0.06 Å outwards on average; 2 Ba by 0.05 Å outwards on average.", "The crystal's gap in r²SCAN is 3.86 eV, and the vacancy leaves 2.0 electrons in it, about 3.3 eV above the valence band.", "A learned potential (PET-OMat) gave DFT its first guesses, and found no other low minimum by pushing the atoms around this vacancy. Also relaxed: O2, at the same energy (its largest move is Y's 0.07 Å and its highest filled level lies about 3.1 eV above the valence band); O1, 0.05 eV higher (its largest move is Y's 0.07 Å and its highest filled level lies about 3.3 eV above the valence band); O4, 0.11 eV higher (its largest move is Y's 0.07 Å and its highest filled level lies about 3.3 eV above the valence band).", "The remaining notes are on the crystal's structure and ground state.", "Learned potentials relaxed some other structures of this formula and put them higher, and DFT didn't calculate them, so one may still be lower."]}, "run_times": {"this_property": ["The learned potential PET-OMat, relaxations of a supercell with a vacancy (83 atoms, 4 defect positions): 47 s on 16 vCPUs (AMD EPYC).", "r²SCAN relaxation in a fixed cell, 5 runs (4 k-points): from 91 s (84 atoms, 4 steps) to 4.2 min (83 atoms, 7 steps) on 16 vCPUs, summing to 14 min.", "r²SCAN single point, 17 runs: from 11 s (28 atoms, 81 k-points) to 3.3 min (83 atoms, 4 k-points, spin-polarised) on 16 vCPUs, summing to 24 min.", "r²SCAN single point (28 atoms, 12 k-points): 7 s on 4 vCPUs (AMD EPYC).", "Together these used 11 vCPU-hours.", "Its runs, timed or not, include those on the perfect crystal, but not any shared ones behind its element's energy."]}}